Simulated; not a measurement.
{"formula": "Mn2Ni9In", "space_group": "P4/mmm", "property": "Bader charges", "method": {"name": "r²SCAN, with Bader's analysis of the density", "program": "our DFT code", "known_error": "In our tests on over 100 crystals, our DFT code's and VASP's mean charges of an element differed by 0.01 e in the median, and by about 0.3 e at most, in perchlorates, where our DFT code's match a calculation with all the electrons."}, "notes": ["A Bader charge is not an oxidation state: in a salt it's usually smaller, and in an alloy it also counts how the atoms share the space.", "Our own script averages the atoms' charges, and gives any maximum of the density on a bond between two like atoms of a non-metal or metalloid to those atoms.", "Electrons between the atoms, as in an electride, count as an atom's unless the density has a maximum there.", "The remaining notes are on the crystal's structure and ground state.", "r²SCAN can give a metal moments that are too large, or that the real one lacks, and can choose the wrong order."], "caution": "The crystal's structure or ground state is in some doubt; see the notes after the results.", "values": {"mean_charges_e": {"Mn": 0.68, "Ni": -0.21, "In": 0.53}, "mean_basin_volumes_Å3": {"Mn": 10.1, "Ni": 11.8, "In": 13.9}}, "structure": {"cell": {"a": 3.609, "c": 10.746}, "sites": [["Mn", "2g", 0, 0, 0.3382], ["Ni", "1c", 0.5, 0.5, 0], ["Ni", "2e", 0, 0.5, 0.5], ["Ni", "2h", 0.5, 0.5, 0.3376], ["Ni", "4i", 0, 0.5, 0.1777], ["In", "1a", 0, 0, 0]], "relaxed_in": "r²SCAN", "starting_structure": "a calculated one from the Alexandria database"}, "ground_state": {"method": "r²SCAN", "program": "our DFT code", "energy_above_hull_meV_per_atom": 32, "magnetic_order": "ferromagnetic", "kind_of_order_is_decided_in_this_method": false}, "notes_on_the_results": {"notes": ["The remaining notes are on the crystal's structure and ground state.", "The magnetic order is undecided, since the lowest states are too close to rank with confidence."]}, "run_times": {"this_property": ["Our DFT code, r²SCAN single point with Bader charges (12 atoms, 784 k-points, spin-polarised): 49 s on 16 vCPUs (AMD EPYC)."]}}